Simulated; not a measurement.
{"formula": "C21H16O", "space_group": "P-1", "property": "electric field gradients and quadrupole couplings", "method": {"name": "r²SCAN+rVV10", "program": "dft", "known_error": "In our tests on 74 crystals, 83 quadrupole couplings of various elements lay typically 10% from the measured ones, and within 25% four times in five, though small ones can be far off."}, "notes": ["The gradients are for atoms at rest. Vzz is the tensor's principal value of largest size. A coupling is the size of eQVzz/h, for the isotope's tabulated quadrupole moment Q (Stone, IAEA, INDC(NDS)-0833, 2021). A site's number counts its element's sites in the structure's order.", "Our tests had no ²H. Where water or a CH₃, NH₃ or NH₄ group turns, a measured coupling is an average, and can be far smaller.", "The remaining notes are on the crystal's structure and ground state.", "In a crystal of molecules, the gap in r²SCAN+rVV10 was typically 35 to 45% narrower than by G₀W₀ in our tests."], "caution": "Some of these results are doubtful; see the notes after them.", "structure": {"cell": {"a": 5.925, "b": 7.236, "c": 16.762, "alpha": 96.19, "beta": 94.18, "gamma": 96.94}, "sites": [["C", "2i", -0.0083, 0.2424, 0.0405], ["C", "2i", 0.0225, 0.3252, 0.8079], ["C", "2i", 0.0322, 0.8239, 0.3533], ["C", "2i", 0.0558, 0.2074, 0.1819], ["C", "2i", 0.0821, 0.8322, 0.8902], ["C", "2i", 0.1675, 0.2901, 0.677], ["C", "2i", 0.1773, 0.788, 0.223], ["C", "2i", 0.196, 0.3682, 0.7579], ["C", "2i", 0.2066, 0.8619, 0.3037], ["C", "2i", 0.1984, 0.3573, 0.0415], ["C", "2i", 0.2628, 0.3236, 0.1847], ["C", "2i", 0.2757, 0.371, 0.378], ["C", "2i", 0.2844, 0.3145, 0.4548], ["C", "2i", 0.3067, 0.955, 0.8938], ["C", "2i", 0.3284, 0.3954, 0.1146], ["C", "2i", 0.3516, 0.7904, 0.5647], ["C", "2i", 0.3584, 0.7322, 0.6409], ["C", "2i", 0.4026, 0.4903, 0.7891], ["C", "2i", 0.4413, 0.3972, 0.2466], ["C", "2i", 0.4543, 0.3482, 0.3292], ["C", "2i", 0.4698, 0.2324, 0.4835], ["H", "2i", 0.0024, 0.1483, 0.2353], ["H", "2i", 0.0427, 0.386, 0.8703], ["H", "2i", 0.0523, 0.885, 0.4158], ["H", "2i", 0.1173, 0.7907, 0.0154], ["H", "2i", 0.1322, 0.4369, 0.356], ["H", "2i", 0.1474, 0.338, 0.4927], ["H", "2i", 0.2073, 0.8562, 0.5434], ["H", "2i", 0.2541, 0.4159, 0.9883], ["H", "2i", 0.221, 0.7526, 0.6788], ["H", "2i", 0.3035, 0.3195, 0.6386], ["H", "2i", 0.3114, 0.8181, 0.1838], ["H", "2i", 0.2926, 0.0989, 0.9186], ["H", "2i", 0.3653, -0.0405, 0.8337], ["H", "2i", 0.3623, 0.9509, 0.3276], ["H", "2i", 0.4382, 0.9044, 0.9317], ["H", "2i", 0.4776, 0.1872, 0.5431], ["O", "2i", 0.4674, 0.4916, 0.87]], "relaxed_in": "r²SCAN+rVV10", "starting_structure": "a measured one from the Crystallography Open Database"}, "values": {"sites": {"C1": {"Vzz_1e21_V_per_m2": 2.32, "asymmetry": 0.13}, "C2": {"Vzz_1e21_V_per_m2": 2.87, "asymmetry": 0.16}, "C3": {"Vzz_1e21_V_per_m2": 2.81, "asymmetry": 0.24}, "C4": {"Vzz_1e21_V_per_m2": 2.24, "asymmetry": 0.17}, "C5": {"Vzz_1e21_V_per_m2": 2.64, "asymmetry": 0.28}, "C6": {"Vzz_1e21_V_per_m2": 2.74, "asymmetry": 0.18}, "C7": {"Vzz_1e21_V_per_m2": 3.02, "asymmetry": 0.14}, "C8": {"Vzz_1e21_V_per_m2": 2.32, "asymmetry": 0.6}, "C9": {"Vzz_1e21_V_per_m2": 3.03, "asymmetry": 0.06}, "C10": {"Vzz_1e21_V_per_m2": 2.21, "asymmetry": 0.23}, "C11": {"Vzz_1e21_V_per_m2": 2.1, "asymmetry": 0.44}, "C12": {"Vzz_1e21_V_per_m2": 2.85, "asymmetry": 0.11}, "C13": {"Vzz_1e21_V_per_m2": 2.94, "asymmetry": 0.17}, "C14": {"Vzz_1e21_V_per_m2": 0.71, "asymmetry": 0.08}, "C15": {"Vzz_1e21_V_per_m2": -3.51, "asymmetry": 0.7}, "C16": {"Vzz_1e21_V_per_m2": 2.91, "asymmetry": 0.2}, "C17": {"Vzz_1e21_V_per_m2": 2.75, "asymmetry": 0.18}, "C18": {"Vzz_1e21_V_per_m2": -3.15, "asymmetry": 0.94}, "C19": {"Vzz_1e21_V_per_m2": 1.07, "asymmetry": 0.4}, "C20": {"Vzz_1e21_V_per_m2": 2.54, "asymmetry": 0.48}, "C21": {"Vzz_1e21_V_per_m2": 2.88, "asymmetry": 0.14}, "H1": {"Vzz_1e21_V_per_m2": 2.9, "asymmetry": 0.07, "isotope": "2H", "quadrupole_coupling_size_MHz": 0.2, "highest_NQR_line_MHz": 0.154}, "H2": {"Vzz_1e21_V_per_m2": 2.89, "asymmetry": 0.06, "isotope": "2H", "quadrupole_coupling_size_MHz": 0.2, "highest_NQR_line_MHz": 0.153}, "H3": {"Vzz_1e21_V_per_m2": 2.93, "asymmetry": 0.06, "isotope": "2H", "quadrupole_coupling_size_MHz": 0.202, "highest_NQR_line_MHz": 0.155}, "H4": {"Vzz_1e21_V_per_m2": 2.88, "asymmetry": 0.08, "isotope": "2H", "quadrupole_coupling_size_MHz": 0.199, "highest_NQR_line_MHz": 0.153}, "H5": {"Vzz_1e21_V_per_m2": 2.84, "asymmetry": 0.06, "isotope": "2H", "quadrupole_coupling_size_MHz": 0.196, "highest_NQR_line_MHz": 0.15}, "H6": {"Vzz_1e21_V_per_m2": 2.88, "asymmetry": 0.06, "isotope": "2H", "quadrupole_coupling_size_MHz": 0.199, "highest_NQR_line_MHz": 0.152}, "H7": {"Vzz_1e21_V_per_m2": 2.92, "asymmetry": 0.05, "isotope": "2H", "quadrupole_coupling_size_MHz": 0.202, "highest_NQR_line_MHz": 0.154}, "H8": {"Vzz_1e21_V_per_m2": 2.85, "asymmetry": 0.07, "isotope": "2H", "quadrupole_coupling_size_MHz": 0.197, "highest_NQR_line_MHz": 0.152}, "H9": {"Vzz_1e21_V_per_m2": 2.9, "asymmetry": 0.06, "isotope": "2H", "quadrupole_coupling_size_MHz": 0.2, "highest_NQR_line_MHz": 0.153}, "H10": {"Vzz_1e21_V_per_m2": 2.89, "asymmetry": 0.07, "isotope": "2H", "quadrupole_coupling_size_MHz": 0.2, "highest_NQR_line_MHz": 0.154}, "H11": {"Vzz_1e21_V_per_m2": 2.88, "asymmetry": 0.06, "isotope": "2H", "quadrupole_coupling_size_MHz": 0.199, "highest_NQR_line_MHz": 0.152}, "H12": {"Vzz_1e21_V_per_m2": 2.78, "asymmetry": 0.03, "isotope": "2H", "quadrupole_coupling_size_MHz": 0.192, "highest_NQR_line_MHz": 0.145}, "H13": {"Vzz_1e21_V_per_m2": 2.81, "asymmetry": 0.05, "isotope": "2H", "quadrupole_coupling_size_MHz": 0.194, "highest_NQR_line_MHz": 0.148}, "H14": {"Vzz_1e21_V_per_m2": 2.86, "asymmetry": 0.06, "isotope": "2H", "quadrupole_coupling_size_MHz": 0.198, "highest_NQR_line_MHz": 0.151}, "H15": {"Vzz_1e21_V_per_m2": 2.79, "asymmetry": 0.03, "isotope": "2H", "quadrupole_coupling_size_MHz": 0.193, "highest_NQR_line_MHz": 0.146}, "H16": {"Vzz_1e21_V_per_m2": 2.9, "asymmetry": 0.07, "isotope": "2H", "quadrupole_coupling_size_MHz": 0.2, "highest_NQR_line_MHz": 0.154}, "O": {"Vzz_1e21_V_per_m2": 14.5, "asymmetry": 0.4, "Vzz_axis": "at 38° to its shortest bond (to C)", "isotope": "17O", "quadrupole_coupling_size_MHz": 8.97, "highest_NQR_line_MHz": 2.61}}}, "ground_state": {"method": "r²SCAN+rVV10", "program": "dft", "energy_above_hull_meV_per_atom": 170, "magnetic_order": "none"}, "notes_on_the_results": {"notes": ["By Löwdin's projections, O's p orbital along the axis of Vzz holds 1.28 electrons, and the two across it 1.69 each on average. These counts move charge from anions to cations, so they compare only between sites with like neighbours, and to about 0.03 electron. In our tests such counts followed large changes of a gradient, but not always those of about 10%.", "Where the asymmetry is near 1, Vzz's sign and axis say little.", "The remaining notes are on the crystal's structure and ground state.", "Its volume ends 8% smaller than in the measured structure from which it began. The calculation leaves out thermal and zero-point expansion."]}, "run_times": {"this_property": ["r²SCAN+rVV10 single point with electric field gradients (76 atoms, 60 k-points): 29 s on 16 vCPUs (AMD EPYC).", "r²SCAN+rVV10 single point (76 atoms, 60 k-points): 40 s on 16 vCPUs (AMD EPYC).", "Together these used 18 vCPU-minutes."]}}